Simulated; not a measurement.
{"fragment": "SiH3CH3", "formula": "SiCH6", "covered_by": "Si*, 18 in the cell, or 11.8 a nm²", "face": "TaSi₂(10-12)", "about": "Part of a network of reactions for the thermal atomic layer deposition of TaSi2 on itself. The slab was cut from the crystal at rev-vdW-DF2's lattice (a = 4.800, c = 6.586 Å), and is 7.6 Å thick, with its lowest 52% of atoms held and Si outermost. In rev-vdW-DF2 it had the lowest surface energy of 24 endings of 6 low-index faces that aren't polar, each in its smallest cell, at chemical potentials midway between those of the film's equilibria with its two neighbouring solids. In rev-vdW-DF2's tests of this slab with Cl, CO and an adatom, a finer k-mesh than the energies' moved an energy of adsorption by up to 0.009 eV (0.6%), a wider cell (where the site was the same) by 0.01 eV (0.7%), and more held layers by 0.06 eV (3.8%), where the percentages are of those energies' mean size.", "method": "Plane-wave PAW DFT in our DFT code. rev-vdW-DF2 made the structures and vibrations, from starts that learned potentials proposed, and r²SCAN+rVV10, optB88-vdW and RPBE are single points on those structures. optB88-vdW is close kin to rev-vdW-DF2, so their agreement shows little. RPBE has no dispersion, so it binds large fragments too weakly, to the slab and to each other. A star marks what is adsorbed. Energies are electronic, with no zero-point energy unless they say so. PET-MAD ran with D3 dispersion. The slab is Ta27Si60, with its lowest 45 atoms held, in a cell of 1.53 nm² by 27.5 Å, with a dipole correction. Its k-mesh is 2×2 shifted for structures and 3×3 shifted for energies, which are extrapolated from a Gaussian smearing of 0.2 eV. Each energy had a search for lower electronic states. rev-vdW-DF2's also tested for a magnet, and the other methods have spin only where it found one. In a bond or a structure the slab's atoms are marked (s) and the layer's (l), and z is from the slab's highest atom under the layer alone. Atoms count as bonded within 1.22 times the sum of their covalent radii plus 0.1 Å, and hollows of different stacking aren't told apart. Wavenumbers are with the slab held still, so by the reduced mass the stretch of a bond to one of its atoms is too low, by up to about half where that atom is much the lighter. The layer is held still too, so the stretch of a heavy atom's bond to one of its light atoms can be several times too low. The layer serves as the surface. Its atoms stay near their places in the lowest arrangement found in which all touch the slab, and none of the slab's moves by over about 1.8 Å. Each energy is taken against that layer alone. Whatever the equation names is added to the whole layer. Whether such a layer would form, or last at a process's temperature, isn't tested here.", "the_layer_alone_in_rev-vdW-DF2": {"copies_by_their_bonds": {"Si to 1 Si and 1 Ta": 5, "Si to 3 Si and 1 Ta": 4, "Si to 2 Si and 2 Ta": 4, "Si to 1 Si": 2, "Si to 4 Si and 2 Ta": 1, "Si to 1 Si and 2 Ta": 1, "no bond to the slab": 1}, "contacts_of_bonding_length_between_copies": {"Si–Si": 20}, "it_rebuilds_the_face": "It moves atoms of the slab by up to about 1.6 Å."}, "known_errors": ["Against 9 binding energies of H, O and small molecules on Ru, Rh and Ir, derived from measurements, the mean absolute error was 0.33 eV (29% of the mean size) in rev-vdW-DF2, 0.49 (43%) in r²SCAN+rVV10, 0.33 (29%) in optB88-vdW and 0.29 (25%) in RPBE. In rev-vdW-DF2, all of them were too strong. RPBE's error is mostly that of NH₃ and two alkanes, which it binds too weakly or not at all. In rev-vdW-DF2, 7 differences between them of over 0.2 eV (0.61 on average) were 25% off, and 100% had the right sign. So rev-vdW-DF2 missed our pass mark (0.2 eV and 25%, with differences under 50% off and 85% right in sign). Trends between faces are barely tested. No measured case had a halogen, a precursor or a large ligand, or was on Mo or a compound.", "That check is of clean faces. Among spectators only two values were checked, water's binding among O on Ru and CO's barrier to burning among O on Rh (with 0.44 of a layer, against the measured 0.5), and the mean absolute error was 0.18 eV (20% of the mean size) in rev-vdW-DF2, 0.33 (37%) in r²SCAN+rVV10, 0.18 (21%) in optB88-vdW and 0.27 (30%) in RPBE. These are too few for a pass.", "A lower arrangement may exist. A fragment that is no step's reactant has seldom had such a start.", "Of 161 random states and tops on covered faces, a search twice as long from another seed found one lower by over 0.1 eV for 29 (18%), by 1.12 eV at most, and only a higher one for 25. It found one for 1 of the 2 that had none.", "In 14 random cases with no spin in the narrower cells, VASP's r²SCAN+rVV10 gave the saddles' heights over their two ends within 0.008 eV of this program's on average (1.0% of their mean size), and 0.04 eV at worst."], "search": "The learned potential PET-MAD relaxed 40 starts, and then 16 changes to the lowest. The starts brought the free molecule down onto the layer, so a lower form may lie behind a barrier. Another learned potential relaxed the lowest again, with more starts. DFT relaxed 5 of the proposed structures.", "reaction": "SiH3CH3(g) → SiH3CH3*", "its_energy_eV": {"covered": {"rev-vdW-DF2": -0.41, "r²SCAN+rVV10": -0.4, "optB88-vdW": -0.48, "RPBE": 0.24, "range": "0.72 eV, 188% of their mean size (0.08 eV without RPBE)", "signs": "differ, but only by RPBE's"}}, "in_rev-vdW-DF2": {"bonded": "no bond to the slab", "bonds_to_the_slab_Å": "none, and the nearest contact is 2.98 Å", "own_bonds_Å": {"C1–H2": 1.1, "C1–H3": 1.1, "C1–H4": 1.1, "C1–Si5": 1.88, "Si5–H6": 1.5, "Si5–H7": 1.5, "Si5–H8": 1.49}, "bader_charge_e": -0.04, "bader_charges_e": {"C1": -0.72, "H2": 0.01, "H3": 0.02, "H4": 0.01, "Si5": 2.65, "H6": -0.68, "H7": -0.67, "H8": -0.67}, "work_function_eV": {"the_layer_alone": 4.92, "with_it": 4.84}, "wavenumbers_cm-1": "41 48 64 70 105 126 224 507 514 680 846 848 889 909 917 1239 1403 1405 2094 2146 2149 2942 3014 3021", "structure_Å": "C1 0.00 0.00 3.35; H2 -0.72 -0.77 3.04; H3 0.11 -0.05 4.45; H4 0.97 -0.25 2.90; Si5 -0.56 1.72 2.84; H6 -0.72 1.81 1.35; H7 -1.89 2.05 3.45; H8 0.43 2.75 3.25"}, "notes": ["On the clean face it relaxed to SiHCH3* + 2 H*."], "run_times": ["a search for a fragment's layers with the learned potential PET-MAD (120 atoms): 3,167 s on 16 vCPUs (AMD EPYC).", "anneals by molecular dynamics, and relaxations with a learned potential, and not DFT (105 atoms): 94 s on one shared H100.", "relaxations with a learned potential, and not DFT, 2 runs (105 to 113 atoms): 2 to 15 s each on one shared H100.", "rev-vdW-DF2 relaxation of a slab in our DFT code, 9 runs (105 to 113 atoms): 73 to 1,179 s each on 16 vCPUs (AMD EPYC, Intel Xeon).", "rev-vdW-DF2 single point on a slab in our DFT code, with a search for lower electronic states, 4 runs (105 to 113 atoms): 32 to 478 s each on 16 vCPUs (AMD EPYC).", "a search for a fragment's poses with the learned potential PET-MAD (113 atoms): 365 s on 16 vCPUs (Intel Xeon).", "r²SCAN+rVV10 single point on a slab in our DFT code, with a search for lower electronic states, 2 runs (105 to 113 atoms): 341 to 628 s each on 16 vCPUs (AMD EPYC, Intel Xeon).", "optB88-vdW single point on a slab in our DFT code, with a search for lower electronic states, 2 runs (105 to 113 atoms): 74 to 91 s each on 16 vCPUs (AMD EPYC).", "RPBE single point on a slab in our DFT code, with a search for lower electronic states, 2 runs (105 to 113 atoms): 78 to 79 s each on 16 vCPUs (AMD EPYC).", "rev-vdW-DF2 force constants of an adsorbate by finite differences in our DFT code, 2 runs (113 atoms): 574 to 1,197 s each on 16 vCPUs (AMD EPYC, Intel Xeon)."]}